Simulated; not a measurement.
{"material": "amorphous Sb₂₈Ge₁₉Te₃₂Se₂₁", "nominal_atomic_percent": {"Ge": 19.0, "Sb": 28.0, "Se": 21.0, "Te": 32.0}, "how_its_cells_were_made": "A learned potential (a NEP) cooled 6 melts of about 100 atoms (starting temperature 1200 K) at 0.7 K/ps, under 0.3 GPa, and another, PET-MAD, annealed them. VASP, in r²SCAN+rVV10 without spin, then relaxed each glass's atoms and volume at 0 K. The melts were cooled under a load, which was chosen to bring six trial glasses near their measured densities. So fast a quench leaves more disorder than a real glass has, and the composition may really crystallise or unmix.", "remarks": ["Some of these results are doubtful; see the notes after them."], "cell": "Number 4 of 5. One cell's values scatter about the glass's.", "atoms_in_the_cell": {"Ge": 19, "Sb": 28, "Se": 21, "Te": 32}, "structure": {"method": "A learned potential's quench, last relaxed in r²SCAN+rVV10 by our DFT code.", "cubic_cell_side_angstrom": 14.733, "positions_angstrom": {"Ge": [[7.73, 2.25, 0.16], [10.99, 7.68, 9.93], [7.43, 10.72, 0.32], [0.75, 7.14, 10.97], [4.87, 5.54, 3.45], [10.82, 9.78, 13.02], [7.5, 1.66, 9.06], [13.44, 10.77, 2.24], [6.34, 4.19, 5.03], [4.54, 0.71, 7.2], [1.66, 14.18, 4.61], [9.15, 13.28, 5.9], [5.75, 9.72, 8.83], [13.39, 1.09, 1.78], [4.52, 9.23, 2.3], [10.21, 4.95, 6.39], [14.03, 10.51, 10.26], [11.76, 2.61, 8.07], [7.39, 14.45, 12.2]], "Sb": [[1.12, 14.5, 8.62], [6.97, 5.97, 8.16], [6.94, 12.85, 1.93], [14.04, 9.8, 5.69], [2.33, 7.9, 7.9], [0.43, 10.69, 13.14], [1.95, 8.43, 2.66], [0.34, 4.08, 1.7], [11.01, 7.8, 3.8], [6.54, 1.85, 3.62], [1.19, 3.25, 6.25], [5.62, 10.97, 11.61], [8.76, 5.28, 1.99], [3.94, 12.23, 13.64], [11.69, 13.54, 8.38], [0.22, 3.64, 10.38], [3.95, 1.15, 11.37], [9.95, 9.69, 6.86], [9.91, 2.18, 11.61], [7.4, 9.8, 5.46], [6.72, 7.09, 14.39], [9.14, 12.02, 8.3], [7.26, 8.19, 11.74], [2.56, 8.54, 12.39], [11.5, 11.88, 0.61], [0.12, 0.77, 13.1], [4.45, 5.29, 13.92], [2.49, 2.05, 1.37]], "Se": [[11.3, 14.3, 5.94], [0.8, 0.03, 1.34], [5.48, 3.91, 7.2], [2.3, 5.84, 9.63], [11.26, 5.84, 2.13], [7.94, 11.54, 12.84], [13.76, 2.69, 3.51], [13.47, 8.41, 3.0], [8.79, 8.32, 8.77], [10.78, 2.8, 5.78], [6.05, 7.61, 3.15], [10.01, 7.49, 12.24], [14.39, 8.32, 9.16], [11.93, 6.59, 5.95], [5.26, 9.46, 14.71], [9.52, 0.27, 9.89], [5.13, 4.09, 1.51], [13.24, 11.88, 4.35], [6.31, 11.49, 7.12], [8.26, 5.8, 5.21], [7.24, 2.34, 11.59]], "Te": [[2.14, 2.94, 13.01], [13.28, 8.69, 13.66], [5.13, 7.79, 6.86], [12.91, 13.05, 13.26], [9.57, 0.44, 13.85], [4.78, 11.68, 3.3], [2.09, 9.97, 5.16], [2.11, 6.71, 14.63], [2.31, 13.6, 11.67], [1.16, 11.11, 1.29], [8.71, 4.65, 13.97], [3.06, 10.17, 9.51], [2.37, 5.75, 4.04], [5.76, 14.26, 9.37], [3.01, 13.21, 6.85], [14.12, 11.85, 7.87], [13.58, 5.61, 11.92], [9.09, 11.57, 3.87], [5.5, 14.46, 14.36], [3.24, 1.66, 4.27], [11.35, 10.52, 10.37], [9.2, 9.0, 1.01], [13.14, 2.81, 14.52], [11.52, 14.12, 2.41], [10.0, 4.64, 9.0], [7.18, 0.33, 5.91], [13.8, 4.48, 7.88], [5.83, 5.98, 10.74], [2.68, 2.23, 8.76], [13.38, 1.29, 10.64], [9.17, 2.5, 2.56], [14.51, 0.82, 6.31]]}}, "density": {"method": "The volume that VASP's r²SCAN+rVV10 gave after the learned potential's quench.", "known_error": "It was about 4% under the measured density in 32 chalcogenide glasses and films.", "g_per_cm3": 5.47}, "thermal_conductivity": {"method": "Calculated by the harmonic theory of Allen and Feldman, in r²SCAN+rVV10 without spin, by our plane-wave PAW DFT code. That relaxed the cell's atoms again at its volume, to 0.003 eV/Å, and found its force constants by perturbation theory, at 300 eV and Γ. They were interpolated to 4×4×4 wavevectors. The long-ranged forces of the Born charges are left out in this cell, where the filled and empty levels at that k-point, which may be a defect's, lie within 0.5 eV, and the levels there are smeared by 0.05 eV. A mode's diffusivity sums its couplings to the others by the heat flux, and we gave that sum's delta function a Gaussian's standard deviation of 0.31 meV, which is four spacings of the lower half of the modes. The modes have Bose–Einstein statistics, and the structure is frozen at every temperature. Anharmonicity, the long free paths of sound waves, any electrons' heat and a film's interfaces are left out.", "known_error": "It usually reads low, and it failed its check on changes. For about 35 chalcogenide glasses and films at room temperature, it gave a median of about 0.75 of the measured value, and 0.6 to 1.15 for eight in ten. Most bulk selenides read about 0.7, as did Ge₂Sb₂Te₅, the best-measured film, while one laboratory's films and two Te-rich glasses mostly read high. It followed the changes among bulk Ge–Ga–Se glasses, but among like tellurides it did worse than assuming none. Other temperatures are unchecked, and many such glasses soften or crystallise below 600 K.", "cautions": ["Some of these results are doubtful; see the notes after them."], "at_300_k_w_per_m_k": 0.155, "along_x_y_and_z_at_300_k_w_per_m_k": [0.138, 0.138, 0.188], "by_temperature_w_per_m_k": {"100 K": 0.144, "150 K": 0.15, "200 K": 0.153, "250 K": 0.154, "300 K": 0.155, "400 K": 0.155, "500 K": 0.155, "600 K": 0.156}, "notes_on_the_results": {"cautions": ["In this cell, some interpolated modes away from Γ are imaginary, and are left out."]}}, "notes_on_the_results": {"remarks": ["1 of the 6 melts ended with crystallites or stacked layers, and is left out."]}, "run_times": ["r²SCAN+rVV10 relaxation, perturbation theory and Allen–Feldman sums in our DFT code (100 atoms): 1,096 s on 16 vCPUs (AMD EPYC)."]}